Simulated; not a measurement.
{"material": "amorphous Ca₀.₉Mg₀.₁O₁ on Ga₂AsSb", "family": "amorphous insulators on silicon, germanium and other cubic channels", "design": {"channel": "Ga2AsSb", "host": "Ca", "guest": "Mg", "share": 0.1, "nitrogen": 0}, "what": "one cell of amorphous Ca₀.₉Mg₀.₁O₁", "formula": "Ca51Mg6O57", "method": "Quenched from the melt with the learned potential PET-MAD, which also gave the vibrations, and relaxed with its cell in r²SCAN (our DFT code). The gap with vibrations is from one snapshot, so its difference from the gap at rest is noisy. A gap is at Γ. It passes over one filled level for every 20 anions, and up to as many empty ones that are spread over fewer than ten atoms. Our DFT code is version 0.2.0, and VASP is version 6.6.1, in our patched build r10. PET-MAD gives forces in two ways, as the gradient of its energy and by a quicker direct prediction, which needn't agree with it. This cell was quenched with the gradient, and the glasses in the method's own check against measurements with the direct forces. The optical permittivity is from r²SCAN in VASP.", "check_against_measurements": {"summary": "This method failed its check, against internal photoemission from one group on 12 channels and photoemission from seven groups on silicon. Between channels, a change in the insulator's conduction edge over the channel's valence edge was 0.68 eV off (root mean square), where 0.5 was allowed and predicting no change gives 0.70. A change of insulator was 0.69 eV off for electrons, against 0.64, and 0.87 for holes, against 0.92. Without silica, both were about twice as far off as predicting no change. Against internal photoemission, the conduction edges of insulators other than silica lay 0.5 eV too low on silicon, on average, and 0.5 eV too high on germanium. Barriers for holes were 0.7 eV too high on average, and Al₂O₃'s and HfO₂'s on silicon 0.9 to 2.3 eV too high. Nine of the alloy channels weren't compared, SiGe among them. The channel's gap, which the barrier for electrons subtracts, is unchecked, as are the density, the permittivity and the bonds.", "properties": {}}, "caveats": ["By our own rule, a cell is partly crystallised if its cations' strongest Bragg peak is over half a perfect crystal's. Glassy ones have 0.15 to 0.4 of it, and some lie between.", "The hybrid's gaps of these glasses can miss those of real films by about 2 eV either way. Silica's is 9.9 eV against a measured 8.9 (Afanas'ev and Stesmans, 2000)."], "quench_ps": 13.8, "partly_crystallised": false, "density_g_cm3": 2.95, "optical_permittivity_zz": 3.304, "gap_ev": {"r2scan": 3.419, "hse06": 4.345, "dielectric_dependent_pbe0": 5.524, "dielectric_dependent_pbe0_with_vibrations": 5.383}, "cations": {"Ca": {"anions_around": 5.294, "median_bond_angstrom": 2.361}, "Mg": {"anions_around": 4.0, "median_bond_angstrom": 1.966}}, "largest_force_left_ev_angstrom": 0.031, "structure_from_learned_potential": {"lattice_angstrom": [[12.064, 0.0, 0.0], [0.0, 12.064, 0.0], [0.0, 0.0, 12.064]], "sites_fractional": [["Ca", 0.4813, 0.6177, 0.509], ["Ca", 0.6557, 0.7394, 0.0221], ["Ca", 0.0072, 0.0972, 0.0428], ["Ca", 0.3037, 0.4948, 0.7319], ["Ca", 0.8425, 0.2267, 0.5785], ["O", 0.4814, 0.2036, 0.4996], ["O", 0.3715, 0.3102, 0.0282], ["O", 0.0957, 0.8825, 0.4048], ["Ca", 0.4777, 0.0014, 0.1498], ["Ca", 0.565, 0.1607, 0.672], ["O", 0.6484, 0.1001, 0.8334], ["O", 0.6872, 0.314, 0.6625], ["Ca", 0.5936, 0.178, 0.3439], ["O", 0.0568, 0.6686, 0.5282], ["O", 0.919, 0.3943, 0.8766], ["O", 0.6132, 0.8115, 0.7731], ["O", 0.5175, 0.6265, 0.9395], ["O", 0.1472, 0.7707, 0.9819], ["O", 0.0023, 0.6902, 0.2439], ["Ca", 0.793, 0.7507, 0.7673], ["O", 0.1354, 0.0318, 0.9139], ["Ca", 0.9625, 0.8155, 0.9536], ["Ca", 0.2847, 0.2557, 0.6687], ["Ca", 0.124, 0.0457, 0.5364], ["Ca", 0.5043, 0.2007, 0.9247], ["Ca", 0.7378, 0.0058, 0.1805], ["Ca", 0.7759, 0.2714, 0.847], ["O", 0.1116, 0.2613, 0.0347], ["Mg", 0.441, 0.2499, 0.1603], ["Ca", 0.4735, 0.468, 0.0382], ["O", 0.8765, 0.9148, 0.8239], ["Ca", 0.9916, 0.8829, 0.2233], ["Ca", 0.2431, 0.8089, 0.5213], ["O", 0.7924, 0.5658, 0.7408], ["O", 0.5175, 0.39, 0.2085], ["O", 0.9829, 0.2907, 0.2727], ["O", 0.1491, 0.1791, 0.4139], ["Ca", 0.3393, 0.6996, 0.9937], ["O", 0.1445, 0.4215, 0.6166], ["Ca", 0.2427, 0.9286, 0.0221], ["O", 0.3921, 0.0512, 0.9905], ["Ca", 0.2562, 0.1801, 0.933], ["O", 0.8579, 0.9656, 0.3069], ["Ca", 0.8323, 0.3627, 0.3441], ["Ca", 0.2212, 0.5485, 0.4993], ["O", 0.5263, 0.7995, 0.5073], ["O", 0.304, 0.6645, 0.6339], ["O", 0.4777, 0.6457, 0.3176], ["O", 0.3199, 0.5816, 0.1372], ["Ca", 0.0749, 0.3469, 0.4415], ["Ca", 0.7857, 0.0141, 0.7009], ["O", 0.9072, 0.3965, 0.521], ["Mg", 0.0792, 0.7218, 0.3777], ["O", 0.3745, 0.439, 0.4837], ["O", 0.924, 0.0451, 0.5491], ["O", 0.771, 0.1914, 0.3977], ["Ca", 0.3761, 0.4841, 0.2952], ["Ca", 0.518, 0.9487, 0.8778], ["O", 0.2531, 0.5803, 0.8839], ["Mg", 0.6308, 0.8484, 0.616], ["O", 0.3548, 0.1554, 0.2591], ["O", 0.3425, 0.8639, 0.1837], ["Mg", 0.346, 0.7152, 0.2496], ["O", 0.0173, 0.6447, 0.8108], ["O", 0.8988, 0.1696, 0.7542], ["Ca", 0.9502, 0.356, 0.0696], ["Ca", 0.9628, 0.1146, 0.3422], ["O", 0.6297, 0.0113, 0.5917], ["Ca", 0.0509, 0.297, 0.7805], ["Ca", 0.7623, 0.9915, 0.4531], ["Ca", 0.4797, 0.9889, 0.4796], ["O", 0.2041, 0.4076, 0.3154], ["O", 0.6231, 0.9245, 0.0386], ["O", 0.6115, 0.3623, 0.942], ["Ca", 0.5339, 0.3809, 0.5529], ["O", 0.6964, 0.6941, 0.1975], ["O", 0.8261, 0.6755, 0.9637], ["Ca", 0.1592, 0.2381, 0.2169], ["Ca", 0.324, 0.2543, 0.4112], ["Ca", 0.1398, 0.5623, 0.2103], ["Ca", 0.1838, 0.7448, 0.7734], ["O", 0.0525, 0.516, 0.0545], ["O", 0.2338, 0.6717, 0.3579], ["O", 0.236, 0.3385, 0.8223], ["Ca", 0.8625, 0.6172, 0.1469], ["O", 0.1552, 0.1413, 0.6945], ["O", 0.7886, 0.4443, 0.1832], ["O", 0.5029, 0.5248, 0.6873], ["O", 0.4022, 0.1449, 0.765], ["O", 0.3015, 0.9821, 0.5016], ["O", 0.6395, 0.4931, 0.4487], ["Ca", 0.9723, 0.8446, 0.5555], ["Ca", 0.9988, 0.5422, 0.6461], ["Ca", 0.0237, 0.0263, 0.7668], ["Ca", 0.6259, 0.5053, 0.8224], ["O", 0.0984, 0.047, 0.1985], ["Mg", 0.8916, 0.5525, 0.8721], ["O", 0.5825, 0.1632, 0.1519], ["O", 0.7906, 0.8375, 0.5945], ["O", 0.351, 0.8411, 0.8441], ["O", 0.8949, 0.9415, 0.07], ["O", 0.1307, 0.8916, 0.6672], ["Ca", 0.5982, 0.7885, 0.3258], ["Ca", 0.4605, 0.7046, 0.7638], ["O", 0.8284, 0.1906, 0.0296], ["Ca", 0.2164, 0.4158, 0.99], ["Ca", 0.2792, 0.9974, 0.7474], ["Ca", 0.6914, 0.304, 0.1011], ["Ca", 0.6317, 0.5326, 0.2693], ["Ca", 0.7717, 0.0203, 0.9499], ["Ca", 0.239, 0.9957, 0.3105], ["Ca", 0.7543, 0.478, 0.5883], ["Mg", 0.1059, 0.6189, 0.9458], ["O", 0.5966, 0.9825, 0.3234]]}, "structure_after_r2scan": {"lattice_angstrom": [[11.951, 0.193, 0.399], [0.193, 11.92, -0.24], [0.399, -0.24, 12.278]], "sites_fractional": [["Ca", 0.4725, 0.615, 0.5103], ["Ca", 0.645, 0.726, 0.0204], ["Ca", 0.0054, 0.1019, 0.0545], ["Ca", 0.3005, 0.4902, 0.7187], ["Ca", 0.8331, 0.2395, 0.575], ["O", 0.4573, 0.2029, 0.533], ["O", 0.3708, 0.3127, 0.0315], ["O", 0.1017, 0.8876, 0.4009], ["Ca", 0.4833, 0.9973, 0.1455], ["Ca", 0.5719, 0.1656, 0.6868], ["O", 0.6594, 0.1052, 0.8365], ["O", 0.6787, 0.3299, 0.669], ["Ca", 0.5828, 0.1687, 0.3174], ["O", 0.0541, 0.6746, 0.5281], ["O", 0.929, 0.4033, 0.8719], ["O", 0.6035, 0.8123, 0.7694], ["O", 0.5139, 0.6212, 0.9323], ["O", 0.131, 0.7759, 0.0133], ["O", 0.0017, 0.6861, 0.2518], ["Ca", 0.7856, 0.7617, 0.7744], ["O", 0.1368, 0.0308, 0.9157], ["Ca", 0.959, 0.8225, 0.945], ["Ca", 0.3161, 0.2246, 0.6766], ["Ca", 0.1267, 0.0495, 0.5436], ["Ca", 0.5163, 0.1965, 0.9412], ["Ca", 0.7495, 0.9065, 0.1877], ["Ca", 0.7898, 0.2757, 0.8482], ["O", 0.1174, 0.2643, 0.0438], ["Mg", 0.4406, 0.2555, 0.1577], ["Ca", 0.4735, 0.4703, 0.0376], ["O", 0.8717, 0.9289, 0.8294], ["Ca", 0.0176, 0.8695, 0.2047], ["Ca", 0.2413, 0.8069, 0.5157], ["O", 0.7939, 0.5716, 0.7422], ["O", 0.5234, 0.3944, 0.2015], ["O", 0.9791, 0.2692, 0.2878], ["O", 0.1526, 0.1689, 0.4101], ["Ca", 0.3297, 0.7018, 0.9924], ["O", 0.1332, 0.423, 0.6138], ["Ca", 0.2359, 0.9376, 0.038], ["O", 0.3882, 0.0527, 0.0059], ["Ca", 0.2616, 0.1784, 0.9347], ["O", 0.8691, 0.9449, 0.3084], ["Ca", 0.8202, 0.3606, 0.3448], ["Ca", 0.2126, 0.5447, 0.4943], ["O", 0.5261, 0.7998, 0.5171], ["O", 0.2998, 0.6608, 0.6247], ["O", 0.4711, 0.6453, 0.3168], ["O", 0.3208, 0.579, 0.132], ["Ca", 0.063, 0.3407, 0.4404], ["Ca", 0.7903, 0.0195, 0.7008], ["O", 0.8952, 0.408, 0.5166], ["Mg", 0.0772, 0.7241, 0.3789], ["O", 0.3807, 0.4426, 0.4745], ["O", 0.9184, 0.0519, 0.5328], ["O", 0.7341, 0.2053, 0.41], ["Ca", 0.373, 0.4854, 0.2945], ["Ca", 0.5098, 0.9499, 0.8754], ["O", 0.2496, 0.5862, 0.8757], ["Mg", 0.6331, 0.8506, 0.6171], ["O", 0.3801, 0.1636, 0.2729], ["O", 0.3467, 0.8601, 0.1832], ["Mg", 0.343, 0.7112, 0.2431], ["O", 0.017, 0.6542, 0.8162], ["O", 0.9082, 0.1827, 0.7322], ["Ca", 0.9526, 0.3631, 0.0526], ["Ca", 0.9822, 0.0876, 0.3463], ["O", 0.6344, 0.0147, 0.5957], ["Ca", 0.0645, 0.3072, 0.7563], ["Ca", 0.7566, 0.0119, 0.4432], ["Ca", 0.4795, 0.002, 0.4953], ["O", 0.1998, 0.4047, 0.3222], ["O", 0.6225, 0.9119, 0.0326], ["O", 0.6178, 0.3616, 0.9421], ["Ca", 0.5437, 0.3725, 0.5361], ["O", 0.6974, 0.7158, 0.2003], ["O", 0.8262, 0.6818, 0.9722], ["Ca", 0.1596, 0.2364, 0.2187], ["Ca", 0.317, 0.2614, 0.4222], ["Ca", 0.1395, 0.5553, 0.2108], ["Ca", 0.1814, 0.7394, 0.7636], ["O", 0.0533, 0.5211, 0.0565], ["O", 0.2312, 0.6628, 0.3532], ["O", 0.2493, 0.337, 0.8147], ["Ca", 0.8706, 0.6197, 0.1463], ["O", 0.164, 0.1379, 0.699], ["O", 0.7954, 0.4473, 0.1804], ["O", 0.508, 0.5243, 0.6732], ["O", 0.4108, 0.1144, 0.7815], ["O", 0.3031, 0.9767, 0.493], ["O", 0.6477, 0.4933, 0.4356], ["Ca", 0.9692, 0.8547, 0.5527], ["Ca", 0.986, 0.5521, 0.6448], ["Ca", 0.0219, 0.0384, 0.7795], ["Ca", 0.6232, 0.4836, 0.8055], ["O", 0.1185, 0.0368, 0.1877], ["Mg", 0.8878, 0.5604, 0.8698], ["O", 0.5823, 0.1647, 0.1238], ["O", 0.7951, 0.8327, 0.6082], ["O", 0.3422, 0.8352, 0.85], ["O", 0.8975, 0.9437, 0.0747], ["O", 0.1264, 0.8936, 0.6678], ["Ca", 0.5756, 0.7911, 0.3381], ["Ca", 0.4617, 0.6984, 0.7658], ["O", 0.8429, 0.2047, 0.0125], ["Ca", 0.2197, 0.4187, 0.9818], ["Ca", 0.2691, 0.9835, 0.7615], ["Ca", 0.6948, 0.3101, 0.0976], ["Ca", 0.6338, 0.5386, 0.2652], ["Ca", 0.7603, 0.0324, 0.9712], ["Ca", 0.2496, 0.9965, 0.3152], ["Ca", 0.7424, 0.5044, 0.5825], ["Mg", 0.1006, 0.6264, 0.9501], ["O", 0.5943, 0.9806, 0.3237]]}, "run_times": ["r²SCAN and HSE06 on the channel's crystal in our DFT code (8 atoms): 91 s on 16 vCPUs (AMD EPYC).", "melt and quench of the insulator on the channel with PET-MAD, 10 runs (258 atoms): 601 to 1,507 s each on 16 vCPUs (AMD EPYC, Intel Xeon).", "r²SCAN relaxation of the stack in our DFT code, 10 runs (258 atoms): 373 to 767 s each on 16 vCPUs (AMD EPYC, Intel Xeon).", "melt, quench and vibrations of the glass with PET-MAD, on its energy's gradient, 6 runs (114 atoms): 2,410 to 3,316 s each on 4 vCPUs (AMD EPYC).", "r²SCAN relaxation of the glass in our DFT code, 6 runs (114 atoms): 103 to 361 s each on 16 vCPUs (AMD EPYC, Intel Xeon).", "levels of the glass in our DFT code, once with HSE06 and twice with dielectric-dependent PBE0, 6 runs (114 atoms): 290 to 635 s each on 16 vCPUs (AMD EPYC, Intel Xeon)."]}